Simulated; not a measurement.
{"formula": "Fe(NH3)2C2O4", "space_group": "C2/c", "property": "refractive index and optical absorption", "method": {"name": "r²SCAN+U+rVV10 by independent particles, moved to HSE06's gap, without excitons, local fields, phonons or spin–orbit coupling", "program": "dft", "known_error": "We have no test on magnets, and in our tests on 54 other crystals with direct gaps over 1.2 eV, it missed the refractive index measured below the gap by 3% on average."}, "notes": ["In a magnet one shift for all transitions is crude, and those within an ion's own shell, which colour many such crystals, are missing. Local fields would lower the index and the absorption most for light polarised perpendicular to its chains.", "The onsets share the error of HSE06's gap. In our tests on 44 magnetic insulators of 3d metals, HSE06 missed the measured gap, mostly an edge of absorption, by 0.7 eV on average, and was usually too wide.", "Coordinates of k are in the reciprocal axes of the conventional cell.", "The remaining notes are on the crystal's structure and ground state.", "In our tests on oxides, the gap in r²SCAN with a U missed measured ones by 0.5 eV on average, and was about as often too wide as too narrow.", "r²SCAN+U+rVV10 can choose the wrong magnetic order, or give one to a crystal that really has none."], "values": {"refractive_index_at_long_wavelengths": 1.59, "electronic_permittivity": 2.52, "refractive_index_at_589_nm": 1.63, "refractive_index_at_589_nm_by_polarisation": {"at 26° from a": 1.53, "along b": 1.63, "at 12° from c": 1.71}, "birefringence_at_long_wavelengths": 0.134, "birefringence_at_589_nm": 0.182, "abbe_number": null, "onset_of_direct_absorption_at_1_per_μm_eV": 2.71, "onset_above_band_gap_eV": 0.0, "onset_of_direct_absorption_at_10_per_μm_eV": 5.79, "direct_absorption_at_589_nm_per_μm": 0, "efficiency_of_an_ideal_solar_cell_0.5_μm_thick_by_direct_absorption_percent": 6.1}, "structure": {"cell": {"a": 13.175, "b": 6.731, "c": 8.809, "beta": 128.27}, "sites": [["Fe", "4e", 0, 0.2615, 0.25], ["C", "8f", 0.0587, 0.056, 0.5881], ["O", "8f", 0.095, 0.2095, 0.5518], ["O", "8f", 0.1094, -0.0134, 0.7527], ["N", "8f", 0.1504, 0.4624, 0.3243], ["H", "8f", 0.129, 0.4208, 0.7349], ["H", "8f", 0.2021, 0.4828, 0.9614], ["H", "8f", 0.2157, 0.3776, 0.327]], "relaxed_in": "r²SCAN+U+rVV10 (U = 2.5 eV on Fe)", "starting_structure": "a measured one from the Crystallography Open Database"}, "ground_state": {"method": "r²SCAN+U+rVV10", "program": "dft", "energy_above_hull_meV_per_atom": 54, "magnetic_order": "antiferromagnetic"}, "notes_on_the_results": {"notes": ["Every transition is moved up by 0.70 eV, which makes the least direct gap 2.71 eV, as in HSE06. That is also its band gap.", "The transition across r²SCAN+U+rVV10's least direct gap, at the zone-boundary point k = (0.5, 0.5, 0), is weak: its Kane energy 2|p|²/m is 0.05 eV, as a mean over polarisations. No transition at that point up to 3.0 eV higher has a mean Kane energy of 1 eV.", "Some polarisation reaches 1 per μm at 2.71 eV, and each has done so by 4.13 eV. But they don't all reach it at once until 5.27 eV.", "Up to 10 eV, the mean ε₂, smoothed, has peaks of 0.62 at 2.8 eV, 1.5 at 6.2 eV, 1.0 at 7.4 eV and 2.7 at 8.9 eV.", "The mean index rises by 0.0718 from 656 to 486 nm, for an Abbe number of 8.7, which doesn't count, since the crystal absorbs at or near those wavelengths.", "Sunlight (AM1.5G) offers 3.9 mA/cm² above the band gap of 2.71 eV, of which a film 500 nm thick on a mirror, with no reflection at its front, absorbs 2.8. With only the radiative loss of a perfect absorber with that gap, a film's efficiency would be 6.1%."]}, "run_times": {"this_property": ["HSE06 single point with band energies (30 atoms, 3×3×3 k-mesh, bands at 5 k-points, spin-polarised): 85 s on 16 vCPUs (AMD EPYC).", "r²SCAN+U+rVV10 single point with independent-particle optics, 2 runs (30 atoms, 135 k-points, spin-polarised): 1.9 min (1 k-point for the optics, 50 empty bands) and 11 min (84 empty bands) on 16 vCPUs (AMD EPYC).", "Together these used 3.8 vCPU-hours."]}}